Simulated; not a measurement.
{"formula": "MoSi2O6", "space_group": "C2/c", "property": "Raman spectrum", "method": {"name": "harmonic modes at Γ, from force constants by displacements in r²SCAN+U", "program": "The DFT code, with our own scripts for the modes and their symmetries", "known_error": "In our tests on 11 magnets with a gap, ten of them with a U, half of 62 measured Raman lines were met within 1.2%, and nine in ten within 3.8%; none of those crystals had an imaginary mode at Γ."}, "notes": ["Only a few kinds of bond are examined in naming a mode's motion, so it may also stretch others.", "Scattering by magnons is left out.", "A negative frequency is an imaginary one.", "The remaining notes are on the crystal's structure and ground state.", "The gap in r²SCAN+U may be too narrow, but a U on Mo or W can also open a gap in a crystal that is really a metal.", "r²SCAN+U can choose the wrong magnetic order, or give one to a crystal that really has none."], "caution": "Some of these results are doubtful; see the notes after them.", "structure": {"cell": {"a": 9.721, "b": 9.066, "c": 5.367, "beta": 110.74}, "sites": [["Mo", "4e", 0, 0.107, 0.25], ["Si", "8f", 0.1939, 0.4188, 0.2473], ["O", "8f", 0.1233, 0.0643, 0.6337], ["O", "8f", 0.1399, 0.2508, 0.2092], ["O", "8f", 0.1386, 0.498, 0.4642]], "relaxed_in": "r²SCAN+U (U = 2.7 eV on Mo)", "starting_structure": "a calculated one from the Alexandria database"}, "values": {"lines_allowed_by_symmetry": 27, "strongest_line_cm-1": null, "strongest_line_percent_of_area": null, "strongest_line_efficiency_1e-9_per_cm_per_sr": null, "total_efficiency_1e-9_per_cm_per_sr": null, "lines": [{"frequency_cm-1": -104, "symmetry": "Bg", "kinetic_energy_and_motion": "O 45%, Mo 44%"}, {"frequency_cm-1": 120, "symmetry": "Ag", "kinetic_energy_and_motion": "O 85%"}, {"frequency_cm-1": 127, "symmetry": "Bg", "kinetic_energy_and_motion": "O 66%, Si 30%"}, {"frequency_cm-1": 168, "symmetry": "Ag", "kinetic_energy_and_motion": "O 69%, Si 30%"}, {"frequency_cm-1": 178, "symmetry": "Bg", "kinetic_energy_and_motion": "Mo 54%, O 43%"}, {"frequency_cm-1": 188, "symmetry": "Ag", "kinetic_energy_and_motion": "Mo 68%, O 16%, Si 16%"}, {"frequency_cm-1": 224, "symmetry": "Ag", "kinetic_energy_and_motion": "O 69%, Si 26%"}, {"frequency_cm-1": 225, "symmetry": "Bg", "kinetic_energy_and_motion": "Mo 55%, O 41%"}, {"frequency_cm-1": 263, "symmetry": "Bg", "kinetic_energy_and_motion": "O 89%"}, {"frequency_cm-1": 314, "symmetry": "Bg", "kinetic_energy_and_motion": "O 88%"}, {"frequency_cm-1": 319, "symmetry": "Ag", "kinetic_energy_and_motion": "O 89%"}, {"frequency_cm-1": 355, "symmetry": "Bg", "kinetic_energy_and_motion": "O 80%"}, {"frequency_cm-1": 376, "symmetry": "Ag", "kinetic_energy_and_motion": "O 84%"}, {"frequency_cm-1": 392, "symmetry": "Ag", "kinetic_energy_and_motion": "O 75%, Si 23%"}, {"frequency_cm-1": 443, "symmetry": "Bg", "kinetic_energy_and_motion": "Si 47%, O 42%"}, {"frequency_cm-1": 507, "symmetry": "Ag", "kinetic_energy_and_motion": "O 78%, Si 18%"}, {"frequency_cm-1": 517, "symmetry": "Bg", "kinetic_energy_and_motion": "O 94%"}, {"frequency_cm-1": 564, "symmetry": "Bg", "kinetic_energy_and_motion": "O 63%, Si 30%"}, {"frequency_cm-1": 591, "symmetry": "Ag", "kinetic_energy_and_motion": "O 61%, Si 31%"}, {"frequency_cm-1": 689, "symmetry": "Ag", "kinetic_energy_and_motion": "O 59%, Si 41%"}, {"frequency_cm-1": 795, "symmetry": "Bg", "kinetic_energy_and_motion": "O 66%, Si 34%; stretches Si–O"}, {"frequency_cm-1": 820, "symmetry": "Bg", "kinetic_energy_and_motion": "Si 73%, O 26%; stretches Si–O"}, {"frequency_cm-1": 864, "symmetry": "Ag", "kinetic_energy_and_motion": "O 66%, Si 34%; stretches Si–O"}, {"frequency_cm-1": 884, "symmetry": "Bg", "kinetic_energy_and_motion": "O 68%, Si 31%; stretches Si–O"}, {"frequency_cm-1": 1056, "symmetry": "Ag", "kinetic_energy_and_motion": "O 75%, Si 25%; stretches Si–O"}, {"frequency_cm-1": 1093, "symmetry": "Ag", "kinetic_energy_and_motion": "O 75%, Si 25%; stretches Si–O"}, {"frequency_cm-1": 1125, "symmetry": "Bg", "kinetic_energy_and_motion": "O 90%; stretches Si–O"}], "optical_modes_by_where_symmetry_allows_them": {"Raman": "13Ag + 14Bg", "infrared": "12Au + 12Bu"}}, "ground_state": {"method": "r²SCAN+U", "program": "dft", "energy_above_hull_meV_per_atom": 85, "magnetic_order": "ferromagnetic", "kind_of_order_is_decided_in_this_method": false}, "notes_on_the_results": {"notes": ["The lines' areas aren't calculated. The DFT code gives a magnet's only in a GGA, and in PBEsol without a U this one has no gap, or almost none.", "An imaginary frequency means that in r²SCAN+U the crystal would distort along that vibration. Moving the atoms along the vibration at 104i cm⁻¹ would lower the space group to P-1.", "Its harmonic spectrum, by frozen waves, has a mode of 102i cm⁻¹ at Γ, so the crystal may distort at 0 K, and all of this is for the undistorted structure.", "The remaining notes are on the crystal's structure and ground state.", "Started from a learned potential's guess instead, DFT relaxes the crystal into another form, with space group C2/c and 11.98 Å³ per atom, which is 5 meV per atom lower.", "Another structure of this formula, one from the Materials Project in space group C2/c too but with its atoms arranged differently, lies 5 meV per atom below the crystal.", "A U works against bonds between atoms of Mo or W, and favours moments in their place. In this crystal, atoms of Mo or W have moments, and their polyhedra share edges or faces. Not all such neighbours really bond. But if these do, their moments, their couplings and the gap may be false, and a form with shorter bonds may be more stable. An oxide may also seem much more stable than it is: of 36 with such moments, the U lowered the energy above the hull in 28, and by over 100 meV per atom in 11."]}, "run_times": {"this_property": ["r²SCAN+U finite-difference Γ-point phonons with their ground state (18 atoms, 120 k-points, spin-polarised): 14 min on 16 vCPUs (AMD EPYC).", "PBEsol single point (18 atoms, 45 k-points, spin-polarised): 15 s on 4 vCPUs (Intel Xeon).", "Together these used 3.6 vCPU-hours."]}}